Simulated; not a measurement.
{"property": "capture of carriers at a defect's level", "host": "silicon", "formula": "Si", "space_group": "Fd-3m", "defect": "Au on a site of Si next to an interstitial H", "symbol": "Au_Si–H_i", "level": "(0/-1)", "series": ["Capture at the levels of Au_Si–H_i in silicon", "Capture at the (0/-1) level of Au_Si in silicon, alone and with a neighbouring defect", "Capture at the (0/-1) level of H_i in silicon, alone and with a neighbouring defect"], "method": "Every value is calculated by DFT, and not measured, in our plane-wave PAW DFT code. Each is under its method's name: the screened hybrid HSE06; DD-r²SCAN, which is r²SCAN with a share of 1/ε∞ = 0.089 of unscreened exact exchange; the middle-range hybrid HISS; or plain r²SCAN, whose gap is too narrow. The cell has 216 sites, on r²SCAN's lattice, with a shifted 2×2×2 k-mesh and smooth cutoffs centred on 480 eV (HSE06 and HISS) and 510 eV (DD-r²SCAN and r²SCAN). Each charge's start came from a search of many sites, shapes and spins in r²SCAN and HSE06, on an earlier build. HSE06 relaxed those starts. To find two states that a downhill path joins, one charge's structure is then given the other charge and relaxed. Each method relaxed both states at those spins, and followed each along the line through the minima, with closed shells kept unpolarised. Lower electronic states were searched for at both minima's structures, and not at the other points. The points take a looser SCF tolerance than the default, which moved a test's energy by under 0.2 meV. Where the carrier leaves its orbital on the defect, the difference of the two curves is extended as a straight line. Levels have Kumagai and Oba's correction (Phys. Rev. B 89, 195205), and count from that method's own band edges. Cross-sections follow Alkauskas, Yan and Van de Walle (Phys. Rev. B 90, 075202), on each method's anharmonic curves. All take HSE06's electron–phonon coupling with the bands within 26 meV of the edge, uncorrected for the cell's charge, and a point charge's Sommerfeld factor at HSE06's harmonic mean mass. That analysis is by our own code. There is no spin–orbit coupling, dispersion term, vibrational entropy or narrowing of the gap by vibrations.", "lab_check": {"result": "This kind missed most of the marks that were set before it was compared with measurements. Only its levels passed. The figures are HSE06's, mostly for Si, Ge and GaN, and no gate oxide or silicon nitride was checked.", "levels": "Passed in HSE06 and DD-r²SCAN, and missed in the other two. 55 of 57 were found, and missed by 0.13 eV on average (10% of the gap), and by up to 0.67. DD-r²SCAN's missed by 0.13, HISS's by 0.18 and r²SCAN's by 0.28. Differences within a host missed by 0.14 eV, which is 90% of their mean size, though those over 0.2 eV had the right sign in 93% of pairs. The only three in oxides (Ga₂O₃ and ZnO) were all about 0.4 eV too shallow (34 to 71% of their depth). HSE06's gaps of GaN and AlN are 8% too narrow, and the other hybrids' 5 to 16% too wide. Oxides' gaps may be further off.", "relaxation_energies": "Missed. 20 were too large by 0.17 eV on average (53% of the measured mean), as an offset and not a factor, and the other hybrids' were larger still. In GaN about 0.07 eV of that comes from how the measured ones are defined. Changes within a host were good to 28%, and those over 0.1 eV had the right sign in 96% of pairs. Ten phonon energies were 37% too low, largely as they leave out the ions beyond the cell.", "light": "Missed. All 16 energies were too low, by 0.45 eV on average (17%; DD-r²SCAN's missed by 12% and HISS's by 11%) and by up to 1.3 in ZnO, though changes over 0.2 eV within a host all had the right sign. Ten widths in GaN were within 11% on average, but their order was unreliable.", "cross_sections": "Missed badly. 30 of 44 got a value. The 16 that release under three times their relaxation energy were off by a median factor of 10, and by up to 10⁵. The other 14 were off by a median factor of about 6,000, and by up to 10¹⁰ or more, nearly all too low, as were all 7 at attractive centres.", "barriers": "Missed. The cross-sections' own had a value for only 11, which missed by 0.02 eV on average, or as much as their size. Of the 16 classical barriers on the curves, 8 were under 0.1 eV, and the rest were 0.12 to 2.3 eV. So a high barrier or a small cross-section here doesn't show that the real capture is slow."}, "known_error": "A random sample, of 69 levels of 25 defects, was repeated in HSE06 in a cell about twice as large, at one k-point. In gaps over 2 eV the levels moved by 0.3% of the gap on average, the relaxation energies by 1.5% of their mean and the barriers by 5% of theirs. In narrower gaps those were 1.3%, 7% and 27%, the last mostly in a few cases. Cross-sections typically moved under twofold, but at worst by over 10⁵ (in Ge). By the later, fuller set of those repeats, about one in nine distances between the minima, and one in seven Huang–Rhys factors, moved by 10% or more. Searching 26 crossings in all coordinates changed their barriers by about 20% of their mean, and lowered 5 by over 0.1 eV. In a small cell, VASP's HSE06 repeated 172 sums of the two relaxation energies to 0.3% of their mean in the wider gaps, and to 0.5% in the narrower. In one more it ended in another electronic state, and was 55% higher. A barrier that rests on an extended curve is rough. Searching 61 defects again, with three times the random moves, found a lower state at 7 of their 183 stable charges (4%).", "definitions": "Q is the mass-weighted distance along the straight line from the higher charge's minimum (x = 0) to the lower's (x = 1). A charge's relaxation energy is its energy at the other's structure above its own minimum. Its phonon energy is from the cell's curvature along Q about that minimum, and its Huang–Rhys factor counts the phonons in its relaxation. A barrier on the curves is the least classical energy at which the two states meet, with the carrier at its band's edge. Tunnelling or a crossing off the line can make a real activation energy far lower, and a repulsive centre's field adds to it. Marcus's is (released − λ)²/4λ, for the mean relaxation energy λ, where the two are within twofold. A capture is inverted if it releases more than the final charge's relaxation energy. Light's energies are vertical ones, between the level and that band's edge. They're given where they lie in the gap and both charges keep the carrier on the defect, and don't show that it glows. A width is at half height, for a Gaussian. It takes one vibration along the line for all those in the cell, and so is narrower than they would give wherever soft and stiff ones both take part. A cross-section is for direct capture by many phonons alone, into one final structure, and is the coefficient over √(3kT/m), with the density-of-states mass. It leaves out capture through excited or hydrogen-like states, other vibrations, Auger capture and light, so a real one can be far larger. The carrier is taken to be in its band, though many oxides trap holes by themselves. A host's atom between the sites, with an empty site beside it, has sometimes just swung aside by about 1 Å, with its bonds whole. A small v is a vacancy.", "notes_with_values_in_HSE06_unless_they_name_another_method": ["Some of these results are doubtful; see the notes after them."], "band_gap_eV": {"HSE06": 1.14, "DD-r²SCAN": 1.15, "HISS": 1.42, "r²SCAN": 0.77}, "level_above_valence_band_eV": {"HSE06": 0.63, "DD-r²SCAN": 0.63, "HISS": 0.82, "r²SCAN": 0.44}, "distance_between_the_minima_u½Å": {"HSE06": 3.74, "DD-r²SCAN": 3.57, "HISS": 3.76, "r²SCAN": 3.52}, "longest_move_of_an_atom_Å": {"HSE06": 0.74, "DD-r²SCAN": 0.72, "HISS": 0.76, "r²SCAN": 0.72}, "states": [{"charge": 0, "net_spin_μB": 2, "structure_in_HSE06": "One Au lies on a 4-fold site of Si, with 1 H at 1.71 Å and 4 Si at 2.36 to 2.55 Å. One H lies between the sites, with 1 Si at 1.70 Å and 1 Au at 1.71 Å. Those two atoms are 1.71 Å apart.", "relaxation_energy_eV": {"HSE06": 0.19, "DD-r²SCAN": 0.18, "HISS": 0.23, "r²SCAN": 0.14}, "phonon_energy_meV": {"HSE06": 23, "DD-r²SCAN": 23, "HISS": 25, "r²SCAN": 22}, "Huang_Rhys_factor": {"HSE06": 8.3, "DD-r²SCAN": 7.7, "HISS": 9.3, "r²SCAN": 6.3}}, {"charge": -1, "net_spin_μB": 1, "structure_in_HSE06": "One Au lies on a 4-fold site of Si, with 1 H at 1.62 Å and 4 Si at 2.39 to 2.48 Å. One H lies between the sites, with 1 Au at 1.62 Å and 5 Si at 2.40 to 2.77 Å. Those two atoms are 1.62 Å apart.", "relaxation_energy_eV": {"HSE06": 0.18, "DD-r²SCAN": 0.16, "HISS": 0.2, "r²SCAN": 0.13}, "phonon_energy_meV": {"HSE06": 16, "DD-r²SCAN": 16, "HISS": 17, "r²SCAN": 15}, "Huang_Rhys_factor": {"HSE06": 11.0, "DD-r²SCAN": 10.0, "HISS": 12.0, "r²SCAN": 8.4}}], "electron_capture": {"reaction": "Au_Si–H_i(0) + e⁻ → Au_Si–H_i(-1)", "centre": "neutral", "energy_released_eV": {"HSE06": 0.51, "DD-r²SCAN": 0.52, "HISS": 0.6, "r²SCAN": 0.33}, "barrier_on_the_curves_eV": {"HSE06": "not found, as too few points count", "DD-r²SCAN": "not found, as too few points count", "HISS": "not found, as too few points count", "r²SCAN": "not found, as too few points count"}, "Marcus's_barrier_eV": {"HSE06": 0.15, "DD-r²SCAN": 0.18, "HISS": 0.17, "r²SCAN": 0.07}, "emitted_light_eV": {"HSE06": 0.34, "DD-r²SCAN": 0.36, "HISS": 0.41, "r²SCAN": 0.2}, "its_width_at_0_K_eV": {"HSE06": 0.06, "DD-r²SCAN": 0.06, "HISS": 0.06, "r²SCAN": 0.05}, "absorbed_light_that_frees_the_carrier_eV": {"HSE06": 0.7, "DD-r²SCAN": 0.69, "HISS": 0.84, "r²SCAN": 0.47}, "no_cross_section": "The curves give none."}, "hole_capture": {"reaction": "Au_Si–H_i(-1) + h⁺ → Au_Si–H_i(0)", "centre": "attractive", "energy_released_eV": {"HSE06": 0.63, "DD-r²SCAN": 0.63, "HISS": 0.82, "r²SCAN": 0.44}, "barrier_on_the_curves_eV": {"HSE06": "not found, as the level stops moving", "DD-r²SCAN": "not found, as the level stops moving", "HISS": "not found, as the level stops moving", "r²SCAN": "not found, as the level stops moving"}, "Marcus's_barrier_eV": {"HSE06": 0.28, "DD-r²SCAN": 0.32, "HISS": 0.43, "r²SCAN": 0.18}, "emitted_light_eV": {"HSE06": 0.44, "DD-r²SCAN": 0.45, "HISS": 0.59, "r²SCAN": 0.3}, "its_width_at_0_K_eV": {"HSE06": 0.07, "DD-r²SCAN": 0.06, "HISS": 0.08, "r²SCAN": 0.05}, "absorbed_light_that_frees_the_carrier_eV": {"HSE06": 0.8, "DD-r²SCAN": 0.79, "HISS": 1.02, "r²SCAN": 0.57}, "no_cross_section": "The curves give none."}, "agreement_between_methods": {"the_level_lies": {"in the gap's upper half": "HSE06, DD-r²SCAN, HISS and r²SCAN"}, "the_electron's_capture_is": {"inverted": "HSE06, DD-r²SCAN, HISS and r²SCAN"}, "the_hole's_capture_is": {"inverted": "HSE06, DD-r²SCAN, HISS and r²SCAN"}, "range_of_λ_among_the_hybrids_as_percent_of_its_mean": 25}, "atoms_in_HSE06": {"orbital_that_takes_the_carrier": "By Löwdin's projections at x = 0.43 and one k-point, which can make like atoms differ, it has 24% on Si4 (mostly p), 19% on Si1 (mostly p) and 9% on Au1 (mostly d), and 10% on the half of the atoms that is furthest from the defect.", "bonds_and_near_distances_that_change_most_Å_from_0_to_-1": ["Si1–H1 1.698 → 2.400", "Si1–Au1 2.547 → 2.409", "Au1–H1 1.710 → 1.620", "Si4–Au1 2.486 → 2.409", "Si6–Si1 2.348 → 2.308", "Si7–Si6 2.363 → 2.333"], "columns": "atom | place at x = 0, in Å from the defect's middle | move to x = 1, in Å | moments at x = 0 and 1, in μB", "nearest_atoms": ["H1 | 0.15 -0.59 0.59 | 0.65 -0.08 -0.34 | 0.01 0.00", "Au1 | -0.15 0.59 -0.59 | 0.12 -0.16 0.02 | 0.37 0.19", "Si1 | -1.47 -0.95 0.95 | -0.04 0.18 -0.05 | 0.10 0.04", "Si2 | -1.39 2.02 -2.02 | 0.04 -0.10 0.12 | 0.10 0.02", "Si3 | -0.07 -2.27 2.27 | -0.04 0.12 -0.10 | 0.00 0.00", "Si4 | 1.36 -0.78 -2.01 | 0.09 0.01 -0.04 | 0.24 0.04", "Si5 | 1.36 2.01 0.78 | -0.03 -0.02 0.01 | 0.24 0.23", "Si6 | -2.75 0.60 2.16 | -0.08 0.00 0.04 | 0.03 0.00", "Si7 | -4.12 -0.78 3.51 | -0.05 0.01 0.04 | 0.02 0.00"]}, "curves_in_HSE06": {"columns": "x | Q in u½Å | the cell's energy in eV above its own minimum, of Au_Si–H_i(0) | of Au_Si–H_i(-1). Brackets mark a point that the curve leaves out, as one charge's electrons are changing their state there or before it, and a dash one that wasn't obtained.", "points": ["-0.96 | -3.58 | 2.627 | –", "-0.77 | -2.89 | 1.444 | –", "-0.58 | -2.17 | 0.659 | –", "-0.41 | -1.53 | 0.258 | (0.513)", "0.00 | 0.00 | 0.000 | 0.175", "0.14 | 0.53 | 0.013 | 0.139", "0.29 | 1.07 | 0.039 | 0.110", "0.43 | 1.60 | 0.068 | 0.081", "0.57 | 2.14 | 0.095 | 0.053", "0.71 | 2.67 | 0.122 | 0.027", "0.86 | 3.21 | 0.151 | 0.008", "1.00 | 3.74 | 0.187 | 0.000", "1.41 | 5.27 | 0.366 | 0.088", "1.82 | 6.79 | (0.707) | 0.406", "2.22 | 8.32 | (1.219) | 0.989", "2.63 | 9.85 | – | 1.795"]}, "host_crystal": {"primitive_cell_Å": ["0.0000 2.7221 -2.7221", "-2.7221 -2.7221 0.0000", "0.0000 2.7221 2.7221"], "supercell_matrix": [[-3, -6, -3], [-3, 0, 3], [-3, 0, -3]], "nearest_image_Å": 16.3, "means_over_directions_in_HSE06": {"optical_permittivity": 11.22, "static_permittivity": 11.2}, "masses_of_one_band_and_valley_in_HSE06": {"electron": {"density_of_states": 0.32, "harmonic_mean": 0.26}, "hole": {"density_of_states": 0.57, "harmonic_mean": 0.22}}}, "notes_on_the_results": {"notes_with_values_in_HSE06_unless_they_name_another_method": ["Au_Si–H_i(0) has parallel spins that are shared among several atoms, which a hybrid's single determinant may favour too much.", "In the search for starts Au_Si–H_i(0) had another spin within 0.1 eV, so its spin is undecided.", "In HSE06, DD-r²SCAN, HISS and r²SCAN the level stops moving along the line before it reaches the valence band. An excited state, which an extended curve may follow, or other motions could still take it there, so this doesn't show that holes are captured slowly.", "In HSE06, DD-r²SCAN, HISS and r²SCAN an atom moves by over 0.6 Å, so one straight vibration describes the change only roughly.", "In r²SCAN the carrier moves to other atoms on the way to the conduction band, and the curves follow it. Its first orbital might give a lower barrier."]}, "run_times": ["HSE06 relaxation and search for lower electronic states in our DFT code, 3 runs (217 atoms): 61 to 99 s each on one H200.", "HSE06 in our DFT code: both charges' relaxations, the points of both curves, and the searches for lower electronic states (217 atoms): 749 s on one H200.", "HSE06 relaxation of the perfect supercell, and band edges in the primitive cell, in our DFT code (216 atoms): 28 s on one H200.", "HSE06 electron–phonon couplings with the band edges in our DFT code (217 atoms): 768 s on one H100.", "DD-r²SCAN in our DFT code: both charges' relaxations, the points of both curves, and the searches for lower electronic states (217 atoms): 1,059 s on one H200.", "DD-r²SCAN relaxation of the perfect supercell, and band edges in the primitive cell, in our DFT code (216 atoms): 21 s on one H200.", "HISS in our DFT code: both charges' relaxations, the points of both curves, and the searches for lower electronic states (217 atoms): 938 s on one H100.", "HISS relaxation of the perfect supercell, and band edges in the primitive cell, in our DFT code (216 atoms): 29 s on one H200.", "r²SCAN in our DFT code: both charges' relaxations, the points of both curves, and the searches for lower electronic states (217 atoms): 3,047 s on 32 vCPUs (AMD EPYC).", "r²SCAN relaxation of the perfect supercell, and band edges in the primitive cell, in our DFT code (216 atoms): 48 s on 32 vCPUs (AMD EPYC)."]}